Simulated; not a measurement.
{"formula": "Bi2ZnO4", "space_group": "C2/m", "property": "dielectric response", "method": {"name": "r²SCAN perturbation theory, at 0 K", "program": "dft", "known_error": "In our tests of r²SCAN on salts of Pb or Bi, without spin–orbit coupling, no electronic permittivity under 10 was compared with a measurement."}, "notes": ["The indices and the reflectance, at normal incidence, hold well below the gap and above the vibrations, and the polarisability is by Clausius and Mossotti's relation. A single permittivity is a mean over directions, and the single index and the reflectance follow from the mean electronic permittivity. The principal indices are listed lowest first, and the birefringence is their spread.", "Tensors have x along a and y in the plane of a and b, and a Born tensor is that of the atom at its site's listed position, with a row for each direction of the field. An element's sites are numbered in the structure's order.", "The listed frequencies are harmonic, at Γ and transverse, with each degenerate set given once. Stability away from Γ wasn't calculated.", "The remaining notes are on the crystal's structure and ground state.", "The gap of an oxide of Zn, Cd, In or tetravalent Sn in r²SCAN is often half the real one."], "caution": "Some of these results are doubtful; see the notes after them.", "structure": {"cell": {"a": 10.321, "b": 3.416, "c": 6.657, "beta": 116.09}, "sites": [["Bi", "4i", 0.2024, 0, 0.7278], ["Zn", "2a", 0, 0, 0], ["O", "4i", 0.1691, 0, 0.2997], ["O", "4i", 0.376, 0, 0.0575]], "relaxed_in": "r²SCAN", "starting_structure": "a calculated one from the Materials Project"}, "values": {"static_permittivity": null, "electronic_permittivity": 5.33, "ionic_permittivity": null, "refractive_index": 2.31, "principal_refractive_indices": [2.147, 2.337, 2.434], "birefringence": 0.286, "reflectance_below_the_gap": 0.156, "electronic_polarisability_Å3_per_formula_unit": 14.9, "static_permittivity_tensor": null, "electronic_permittivity_tensor": [[4.81, 0, -0.36], [0, 5.92, 0], [-0.36, 0, 5.26]], "born_charges_e": [{"site": "Bi", "mean": 3.9, "tensor": [[2.79, 0, -1.01], [0, 4.86, 0], [-1.0, 0, 4.05]]}, {"site": "Zn", "mean": 2.42, "tensor": [[3.08, 0, 0.51], [0, 2.52, 0], [0.41, 0, 1.65]]}, {"site": "O1", "mean": -2.55, "tensor": [[-2.12, 0, 0.31], [0, -3.28, 0], [0.68, 0, -2.24]]}, {"site": "O2", "mean": -2.56, "tensor": [[-2.21, 0, 0.44], [0, -2.84, 0], [0.12, 0, -2.64]]}], "infrared_active_frequencies_cm-1": [26, 103, 129, 133, 269, 373, 400, 465, 524], "permittivity_that_each_adds": null, "other_optical_frequencies_cm-1": [56, 105, 130, 273, 283, 387, 400, 475, 499], "highest_polar_longitudinal_frequency_cm-1": 588}, "ground_state": {"method": "r²SCAN", "program": "dft", "energy_above_hull_meV_per_atom": 61, "magnetic_order": "none"}, "notes_on_the_results": {"notes": ["Light that passes straight through the layers has indices of 2.187 and 2.434, which differ by 0.246.", "The static permittivity is too unsure to count as a result. It rests on a polar vibration so soft, at 26 cm⁻¹, that a small error in the forces would change it by more than a fifth. As calculated, the static permittivity would be 492 along b, and from 9.98 to 63.4 in the plane of a and c, with a mean of 188. The polar vibrations' mean frequency, weighted by what each adds and taken over inverse squares, is only roughly 29 cm⁻¹.", "The lowest optical vibration's kinetic energy is 78% Zn and 19% O, and the highest one's 96% O.", "The structure's symmetry forbids piezoelectricity.", "The remaining notes are on the crystal's structure and ground state.", "The crystal's relaxation began in space group P-1 with 14 atoms in the primitive cell, and ended within 0.03 Å of the higher symmetry of space group C2/m.", "Another structure of this formula, one built by analogy with a form of ZnSb₂O₄, in space group P4_2/mbc, lies 12 meV per atom below the crystal."]}, "run_times": {"this_property": ["r²SCAN DFPT Γ-point phonons, permittivity and Born charges with their ground state (7 atoms, 144 k-points, further k-points of its own for the field's response): 36 s on 16 vCPUs (Intel Xeon).", "r²SCAN DFPT Γ-point phonons with their ground state (7 atoms, 648 k-points): 28 s on 16 vCPUs (AMD EPYC).", "Together these used 17 vCPU-minutes."]}}